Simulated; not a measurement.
{"formula": "Cu3(AsO4)2", "space_group": "P-1", "property": "infrared spectrum", "method": {"name": "r²SCAN, from the harmonic vibrations at Γ and the Born charges, with those charges from Berry phases, and with the electronic permittivity in HSE06", "program": "dft", "known_error": "In our tests of r²SCAN on 200 measured infrared and Raman lines of 41 crystals, half of the frequencies were within 1.6% and nine in ten within 7%, soft ones worst, but no intensity was compared with a measurement; none of those tests was on a magnet."}, "notes": ["In our tests HSE06's electronic permittivity was 5% below the measured one in MnO, and 7 to 25% below PBEsol+U's in four oxides.", "By symmetry, the optical modes are 18Ag, seen in Raman spectra alone; and 18Au, seen in infrared spectra alone.", "Only a few kinds of bond are examined in naming a mode's motion, so it may also stretch others.", "The lines are at their harmonic, transverse frequencies. Stability away from Γ wasn't calculated. Intensities are areas, averaged over directions and for a mole of the formula as it's written. A relative one has the largest as 100, and is null where symmetry forbids the line. Only the main shares of the kinetic energy are given.", "The remaining notes are on the crystal's structure and ground state.", "r²SCAN can choose the wrong magnetic order, or give one to a crystal that really has none."], "caution": "The crystal's structure or ground state is in some doubt; see the notes after the results.", "values": {"infrared_active_lines": 18, "strongest_line_cm-1": 708, "its_intensity_km_per_mol": 1552, "total_intensity_km_per_mol": 6952, "highest_polar_longitudinal_frequency_cm-1": 936, "lines": [{"frequency_cm-1": 91, "symmetry": "Ag", "relative_intensity": null, "raman_active": true, "kinetic_energy": "Cu 85%"}, {"frequency_cm-1": 94, "symmetry": "Au", "relative_intensity": 2, "raman_active": false, "kinetic_energy": "Cu 78%, O 16%"}, {"frequency_cm-1": 113, "symmetry": "Ag", "relative_intensity": null, "raman_active": true, "kinetic_energy": "O 48%, As 28%, Cu 23%"}, {"frequency_cm-1": 123, "symmetry": "Au", "relative_intensity": 1, "raman_active": false, "kinetic_energy": "Cu 71%, O 22%"}, {"frequency_cm-1": 148, "symmetry": "Ag", "relative_intensity": null, "raman_active": true, "kinetic_energy": "As 41%, Cu 31%, O 28%", "motion": "shifts AsO₄ groups"}, {"frequency_cm-1": 159, "symmetry": "Ag", "relative_intensity": null, "raman_active": true, "kinetic_energy": "As 48%, O 32%, Cu 19%", "motion": "shifts AsO₄ groups"}, {"frequency_cm-1": 161, "symmetry": "Au", "relative_intensity": 9, "raman_active": false, "kinetic_energy": "O 57%, Cu 37%"}, {"frequency_cm-1": 187, "symmetry": "Ag", "relative_intensity": null, "raman_active": true, "kinetic_energy": "O 73%"}, {"frequency_cm-1": 195, "symmetry": "Au", "relative_intensity": 3, "raman_active": false, "kinetic_energy": "Cu 74%, O 19%"}, {"frequency_cm-1": 216, "symmetry": "Ag", "relative_intensity": null, "raman_active": true, "kinetic_energy": "O 53%, Cu 28%, As 19%"}, {"frequency_cm-1": 243, "symmetry": "Au", "relative_intensity": 1, "raman_active": false, "kinetic_energy": "O 80%, Cu 15%"}, {"frequency_cm-1": 244, "symmetry": "Ag", "relative_intensity": null, "raman_active": true, "kinetic_energy": "O 52%, Cu 28%, As 20%"}, {"frequency_cm-1": 254, "symmetry": "Au", "relative_intensity": 17, "raman_active": false, "kinetic_energy": "O 70%, Cu 27%"}, {"frequency_cm-1": 267, "symmetry": "Au", "relative_intensity": 5, "raman_active": false, "kinetic_energy": "Cu 39%, O 33%, As 28%"}, {"frequency_cm-1": 282, "symmetry": "Au", "relative_intensity": 14, "raman_active": false, "kinetic_energy": "O 78%", "motion": "bends AsO₄ groups"}, {"frequency_cm-1": 300, "symmetry": "Ag", "relative_intensity": null, "raman_active": true, "kinetic_energy": "O 61%, As 21%, Cu 18%"}, {"frequency_cm-1": 324, "symmetry": "Ag", "relative_intensity": null, "raman_active": true, "kinetic_energy": "O 86%", "motion": "bends AsO₄ groups"}, {"frequency_cm-1": 331, "symmetry": "Au", "relative_intensity": 2, "raman_active": false, "kinetic_energy": "O 47%, Cu 31%, As 21%"}, {"frequency_cm-1": 343, "symmetry": "Au", "relative_intensity": 0, "raman_active": false, "kinetic_energy": "Cu 46%, As 35%, O 19%"}, {"frequency_cm-1": 355, "symmetry": "Ag", "relative_intensity": null, "raman_active": true, "kinetic_energy": "O 50%, Cu 32%, As 18%"}, {"frequency_cm-1": 399, "symmetry": "Ag", "relative_intensity": null, "raman_active": true, "kinetic_energy": "O 86%", "motion": "bends AsO₄ groups"}, {"frequency_cm-1": 408, "symmetry": "Au", "relative_intensity": 33, "raman_active": false, "kinetic_energy": "O 78%, Cu 19%", "motion": "stretches Cu–O"}, {"frequency_cm-1": 474, "symmetry": "Ag", "relative_intensity": null, "raman_active": true, "kinetic_energy": "O 81%", "motion": "bends AsO₄ groups"}, {"frequency_cm-1": 475, "symmetry": "Au", "relative_intensity": 27, "raman_active": false, "kinetic_energy": "O 77%", "motion": "bends AsO₄ groups"}, {"frequency_cm-1": 501, "symmetry": "Ag", "relative_intensity": null, "raman_active": true, "kinetic_energy": "O 94%", "motion": "bends AsO₄ groups"}, {"frequency_cm-1": 513, "symmetry": "Au", "relative_intensity": 40, "raman_active": false, "kinetic_energy": "O 88%", "motion": "bends AsO₄ groups"}, {"frequency_cm-1": 551, "symmetry": "Ag", "relative_intensity": null, "raman_active": true, "kinetic_energy": "O 93%", "motion": "bends AsO₄ groups"}, {"frequency_cm-1": 581, "symmetry": "Au", "relative_intensity": 38, "raman_active": false, "kinetic_energy": "O 85%", "motion": "bends AsO₄ groups"}, {"frequency_cm-1": 708, "symmetry": "Au", "relative_intensity": 100, "raman_active": false, "kinetic_energy": "O 86%", "motion": "stretches As–O antisymmetrically"}, {"frequency_cm-1": 748, "symmetry": "Ag", "relative_intensity": null, "raman_active": true, "kinetic_energy": "O 86%", "motion": "stretches As–O antisymmetrically"}, {"frequency_cm-1": 777, "symmetry": "Au", "relative_intensity": 39, "raman_active": false, "kinetic_energy": "O 91%", "motion": "stretches As–O"}, {"frequency_cm-1": 780, "symmetry": "Ag", "relative_intensity": null, "raman_active": true, "kinetic_energy": "O 91%", "motion": "stretches As–O"}, {"frequency_cm-1": 803, "symmetry": "Au", "relative_intensity": 48, "raman_active": false, "kinetic_energy": "O 88%", "motion": "stretches As–O"}, {"frequency_cm-1": 809, "symmetry": "Ag", "relative_intensity": null, "raman_active": true, "kinetic_energy": "O 87%", "motion": "stretches As–O"}, {"frequency_cm-1": 862, "symmetry": "Au", "relative_intensity": 68, "raman_active": false, "kinetic_energy": "O 85%", "motion": "stretches As–O antisymmetrically"}, {"frequency_cm-1": 867, "symmetry": "Ag", "relative_intensity": null, "raman_active": true, "kinetic_energy": "O 86%", "motion": "stretches As–O"}]}, "structure": {"cell": {"a": 5.038, "b": 5.499, "c": 6.344, "alpha": 71.34, "beta": 86.68, "gamma": 68.29}, "sites": [["Cu", "1a", 0, 0, 0], ["Cu", "2i", 0.2623, 0.1997, 0.3288], ["As", "2i", 0.3616, 0.346, 0.7825], ["O", "2i", 0.1426, 0.6635, 0.6392], ["O", "2i", 0.2157, 0.2127, 0.0236], ["O", "2i", 0.315, 0.6551, 0.1607], ["O", "2i", 0.3789, 0.1232, 0.6379]], "relaxed_in": "r²SCAN", "starting_structure": "a calculated one from the Materials Project"}, "ground_state": {"method": "r²SCAN", "program": "dft", "energy_above_hull_meV_per_atom": 0, "magnetic_order": "antiferromagnetic"}, "notes_on_the_results": {"notes": ["The Born charges, as means over directions and each element's atoms, are 2.07 for Cu, 3.87 for As and −1.74 for O. A line's dipole needn't follow from the mean Born charges, since their principal values run from 0.98 to 2.72 for Cu and from −2.81 to −1.02 for O.", "The remaining notes are on the crystal's structure and ground state.", "Without a U, the gap in r²SCAN of a compound with moments on an open d shell can be several times too narrow."]}, "run_times": {"this_property": ["r²SCAN finite-difference Γ-point phonons with their ground state (26 atoms, 72 k-points, spin-polarised): 1.7 h on 16 vCPUs (Intel Xeon).", "r²SCAN single point with Berry-phase polarisation, 40 runs (26 atoms, 210 k-points, spin-polarised): 5.2 to 12 min each on 16 vCPUs, summing to 4.8 h.", "HSE06 single point (26 atoms, 32 k-points, spin-polarised): 65 s on 16 vCPUs (AMD EPYC).", "HSE06 DFPT permittivity and Born charges with their ground state (26 atoms, 32 k-points, spin-polarised): 30 min on 32 vCPUs (AMD EPYC).", "Together these used 121 vCPU-hours."]}}